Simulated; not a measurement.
{"formula": "Ba3SrO4", "space_group": "Pm-3m", "property": "Seebeck coefficient against doping and temperature", "of": {"carriers": "holes"}, "method": {"name": "Boltzmann equation at a constant relaxation time, on HSE06's bands with spin–orbit coupling, as our own script fitted them to its levels and r²SCAN's", "program": "The DFT code and BoltzTraP2 26.3.1", "known_error": "In our only tests with gaps over 1 eV in r²SCAN, on three oxides and TiCoSb, whose gaps reach 2.2 eV, it fell short of all 14 measured coefficients, typically by a third."}, "notes": ["BoltzTraP2 interpolated the bands from 79 k-points that symmetry leaves distinct, and misses further points near the edges by about 1 meV.", "Each mass is that of one parabolic band with as many holes and the same conductivity or Seebeck coefficient.", "While one sign of carrier conducts, the coefficient depends on how the relaxation time changes with energy, and not on its length. The second set of values has scattering in proportion to the density of states, which in doped crystals missed measurements by more, nearly always falling short, and sometimes had the wrong sign.", "Doping only moves the Fermi level in the static crystal's bands, which is crude at 10²¹ per cm³. Phonon drag and polarons are left out, and whether the crystal can be so doped or so heated isn't calculated.", "The remaining notes are on the crystal's structure and ground state.", "The gap in r²SCAN is typically 20 to 30% too narrow, by our tests."], "caution": "Some of these results are doubtful; see the notes after them.", "values": {"net_doping_per_cm3": [1e+18, 1e+19, 1e+20, 1e+21], "seebeck_coefficient_microvolt_per_K": {"300 K": [601, 406, 237, 111], "600 K": [746, 548, 354, 177], "900 K": [811, 613, 416, 228]}, "seebeck_coefficient_with_scattering_by_density_of_states_microvolt_per_K": {"300 K": [464, 272, 116, 64], "600 K": [622, 425, 240, 111], "900 K": [709, 511, 318, 153]}, "conductivity_over_relaxation_time_1e18_per_ohm_m_s": {"300 K": [0.021, 0.21, 2.1, 21], "600 K": [0.021, 0.21, 2.1, 21], "900 K": [0.02, 0.2, 2.0, 20]}, "fermi_level_below_the_valence_band_top_eV": {"300 K": [-0.1, -0.04, 0.03, 0.14], "600 K": [-0.28, -0.16, -0.04, 0.11], "900 K": [-0.49, -0.31, -0.13, 0.07]}, "conductivity_mass_in_electron_masses": {"300 K": [1.3, 1.3, 1.4, 1.3], "600 K": [1.4, 1.4, 1.4, 1.4], "900 K": [1.4, 1.4, 1.4, 1.4]}, "seebeck_mass_in_electron_masses": {"300 K": [2.3, 2.4, 2.8, 4.1], "600 K": [3.5, 3.6, 3.6, 3.9], "900 K": [3.9, 3.9, 3.9, 4.1]}, "highest_power_factor_over_relaxation_time_1e10_W_per_m_K2_s": {"300 K": 26, "600 K": 65, "900 K": 100}, "doping_at_that_power_factor_per_cm3": {"300 K": 1e+21, "600 K": 1e+21, "900 K": 1e+21}, "seebeck_coefficient_at_that_power_factor_microvolt_per_K": {"300 K": 111, "600 K": 177, "900 K": 228}, "gap_of_these_bands_eV": 3.36}, "structure": {"cell": {"a": 5.462}, "sites": [["Ba", "3c", 0, 0.5, 0.5], ["Sr", "1a", 0, 0, 0], ["O", "1b", 0.5, 0.5, 0.5], ["O", "3d", 0.5, 0, 0]], "relaxed_in": "r²SCAN", "starting_structure": "a calculated one from the Materials Project"}, "ground_state": {"method": "r²SCAN", "program": "dft", "energy_above_hull_meV_per_atom": 36, "magnetic_order": "none"}, "notes_on_the_results": {"notes": ["The bands are r²SCAN's, corrected by a fit to HSE06's own levels at 54 k-points. Near the edges the fit misses a point that is left out of it by about 2 meV, on average.", "The bands have a gap of 3.36 eV, against a gap of 2.41 eV in r²SCAN with spin–orbit coupling.", "Within 0.3 eV of their top, the valence bands have maxima at Γ (one valley), at Γ (one valley, shared by 2 bands, 0.09 eV lower) and at Γ (one valley, 0.26 eV lower).", "The highest power factor is sought among the dopings of 10¹⁷ to 10²¹ per cm³ that give the coefficient the carriers' own sign, and leave the Fermi level within 0.5 eV of the gap. At 300, 600 and 900 K it is still rising at one of those limits.", "The remaining notes are on the crystal's structure and ground state.", "Another structure of this formula, one from Alexandria in space group Cmmm, lies 13 meV per atom below the crystal."]}, "run_times": {"this_property": ["r²SCAN+SOC single point with band energies, 4 runs (8 atoms, 54 k-points): from 10 s (bands at 6 k-points) to 15 s (bands at 19 k-points) on 4 vCPUs (AMD EPYC), summing to 51 s.", "r²SCAN+SOC single point with band energies (8 atoms, 54 k-points, bands at 62 k-points): 11 s on 16 vCPUs (AMD EPYC).", "Gaussian-process model of a hybrid's correction to the bands, 3 runs: 1 to 2 s each on 4 vCPUs (AMD EPYC), summing to 5 s.", "HSE06+SOC single point with band energies, 2 runs (8 atoms, 32 k-points, light settings): 42 s (bands at 20 k-points) and 59 s (bands at 28 k-points) on 16 vCPUs (AMD EPYC).", "BoltzTraP2, band interpolation and Boltzmann transport (8 atoms, 15 bands, 79 irreducible k-points): 5 s on 4 vCPUs (AMD EPYC).", "BoltzTraP2, band interpolation and search for valleys (8 atoms, 15 bands, 79 irreducible k-points): 2 s on 4 vCPUs (AMD EPYC).", "Together these used 34 vCPU-minutes."]}}